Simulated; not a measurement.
{"series": "recombinative desorption, as the reaction changes (crystal: Si₀.₂₅Ge₀.₇₅; face: (001)-2×1; cover of the other sites: H; site: neighbouring atoms of two dimers in one row)", "what_changes": "the reaction", "about": "These values are gathered from the members' own records, and the series may have further members that aren't given here. A pair of members is compared in the methods that have both. The methods disagree on it if two put it in opposite orders, each by more than any stated margin, and it's otherwise too close to tell if one is within that margin. Signs are counted likewise. A percentage is null where the mean size is within the margin. Agreement between methods doesn't show that they're right.", "quantities": [{"quantity": "the barrier from the lowest earlier minimum on the surface to the saddle, in eV", "methods_and_checks": ["Plane-wave PAW DFT on slabs in the DFT code, with no zero-point terms. A learned potential proposed the structures, r²SCAN+rVV10 converged them, and any other method is a single point on those. This sort of step missed our check against measurements. Against 6 measured barriers to the desorption of H₂ from Si, Ge and diamond, and of HCl and HBr from Ge, with zero-point terms added and the lowest of our mechanisms for each, r²SCAN+rVV10 was off by 0.33 eV on average (15% of their mean size), and too high in 4. On the same structures the error was 0.34 eV (15%) in HSE06-D3(BJ), 0.43 eV (19%) in rev-vdW-DF2, 0.49 eV (21%) in RPBE. Of 8 differences over 0.3 eV between those cases, r²SCAN+rVV10 had the right sign in 8, and was off by 0.63 eV (39%) on average. Most of the references rest on desorption peaks with an assumed prefactor, and are uncertain by about 15%. The largest misses, on diamond, are each for one mechanism. RPBE has no dispersion term, so can put a state that dispersion binds, as it does a large adsorbed molecule, far too high. The methods' agreement is therefore also counted without it."], "members": [{"member": "Cl* + H* → HCl(g), at neighbouring atoms of two dimers in one row (Si–Cl and Si–H)", "note": "Its own record lists a doubt.", "r²SCAN+rVV10": 3.03, "HSE06-D3(BJ)": 3.01, "rev-vdW-DF2": 2.75, "RPBE": 2.72}, {"member": "H* + H* → H₂(g), at neighbouring atoms of two dimers in one row (Si–H and Si–H)", "r²SCAN+rVV10": 2.38, "HSE06-D3(BJ)": 2.36, "rev-vdW-DF2": 2.09, "RPBE": 2.15}], "agreement": {"margin": 0.03, "all methods but RPBE": {"on_each_member's_sign": {"agree": 2, "disagree": 0}, "on_each_pair's_order": {"agree": 1, "disagree": 0}}, "all methods": {"on_each_member's_sign": {"agree": 2, "disagree": 0}, "on_each_pair's_order": {"agree": 1, "disagree": 0}}, "HSE06-D3(BJ) against r²SCAN+rVV10": {"on_each_member's_sign": {"agree": 2, "disagree": 0}, "on_each_pair's_order": {"agree": 1, "disagree": 0}, "mean_difference": -0.02, "mean_absolute_difference_as_percent_of_the_mean_size": 0.7, "mean_absolute_difference_in_changes_between_members_as_percent_of_their_mean_size": 0.0}, "rev-vdW-DF2 against r²SCAN+rVV10": {"on_each_member's_sign": {"agree": 2, "disagree": 0}, "on_each_pair's_order": {"agree": 1, "disagree": 0}, "mean_difference": -0.285, "mean_absolute_difference_as_percent_of_the_mean_size": 10.5, "mean_absolute_difference_in_changes_between_members_as_percent_of_their_mean_size": 1.5}, "RPBE against r²SCAN+rVV10": {"on_each_member's_sign": {"agree": 2, "disagree": 0}, "on_each_pair's_order": {"agree": 1, "disagree": 0}, "mean_difference": -0.27, "mean_absolute_difference_as_percent_of_the_mean_size": 10.0, "mean_absolute_difference_in_changes_between_members_as_percent_of_their_mean_size": 12.3}}}, {"quantity": "the largest rise on the whole way from the reactants to the products, any desorption included, in eV", "methods_and_checks": ["Plane-wave PAW DFT on slabs in the DFT code, with no zero-point terms. A learned potential proposed the structures, r²SCAN+rVV10 converged them, and any other method is a single point on those. This sort of step missed our check against measurements. Against 6 measured barriers to the desorption of H₂ from Si, Ge and diamond, and of HCl and HBr from Ge, with zero-point terms added and the lowest of our mechanisms for each, r²SCAN+rVV10 was off by 0.33 eV on average (15% of their mean size), and too high in 4. On the same structures the error was 0.34 eV (15%) in HSE06-D3(BJ), 0.43 eV (19%) in rev-vdW-DF2, 0.49 eV (21%) in RPBE. Of 8 differences over 0.3 eV between those cases, r²SCAN+rVV10 had the right sign in 8, and was off by 0.63 eV (39%) on average. Most of the references rest on desorption peaks with an assumed prefactor, and are uncertain by about 15%. The largest misses, on diamond, are each for one mechanism. RPBE has no dispersion term, so can put a state that dispersion binds, as it does a large adsorbed molecule, far too high. The methods' agreement is therefore also counted without it."], "members": [{"member": "Cl* + H* → HCl(g), at neighbouring atoms of two dimers in one row (Si–Cl and Si–H)", "note": "Its own record lists a doubt.", "r²SCAN+rVV10": 3.19, "HSE06-D3(BJ)": 3.19, "rev-vdW-DF2": 3.09, "RPBE": 2.77}, {"member": "H* + H* → H₂(g), at neighbouring atoms of two dimers in one row (Si–H and Si–H)", "r²SCAN+rVV10": 2.38, "HSE06-D3(BJ)": 2.36, "rev-vdW-DF2": 2.22, "RPBE": 2.15}], "agreement": {"margin": 0.03, "all methods but RPBE": {"on_each_member's_sign": {"agree": 2, "disagree": 0}, "on_each_pair's_order": {"agree": 1, "disagree": 0}}, "all methods": {"on_each_member's_sign": {"agree": 2, "disagree": 0}, "on_each_pair's_order": {"agree": 1, "disagree": 0}}, "HSE06-D3(BJ) against r²SCAN+rVV10": {"on_each_member's_sign": {"agree": 2, "disagree": 0}, "on_each_pair's_order": {"agree": 1, "disagree": 0}, "mean_difference": -0.01, "mean_absolute_difference_as_percent_of_the_mean_size": 0.4, "mean_absolute_difference_in_changes_between_members_as_percent_of_their_mean_size": 2.5}, "rev-vdW-DF2 against r²SCAN+rVV10": {"on_each_member's_sign": {"agree": 2, "disagree": 0}, "on_each_pair's_order": {"agree": 1, "disagree": 0}, "mean_difference": -0.13, "mean_absolute_difference_as_percent_of_the_mean_size": 4.7, "mean_absolute_difference_in_changes_between_members_as_percent_of_their_mean_size": 7.4}, "RPBE against r²SCAN+rVV10": {"on_each_member's_sign": {"agree": 2, "disagree": 0}, "on_each_pair's_order": {"agree": 1, "disagree": 0}, "mean_difference": -0.325, "mean_absolute_difference_as_percent_of_the_mean_size": 11.7, "mean_absolute_difference_in_changes_between_members_as_percent_of_their_mean_size": 23.5}}}, {"quantity": "the reaction energy, in eV", "methods_and_checks": ["Plane-wave PAW DFT on slabs in the DFT code, with no zero-point terms. A learned potential proposed the structures, r²SCAN+rVV10 converged them, and any other method is a single point on those. This sort of step missed our check against measurements. Against 6 measured barriers to the desorption of H₂ from Si, Ge and diamond, and of HCl and HBr from Ge, with zero-point terms added and the lowest of our mechanisms for each, r²SCAN+rVV10 was off by 0.33 eV on average (15% of their mean size), and too high in 4. On the same structures the error was 0.34 eV (15%) in HSE06-D3(BJ), 0.43 eV (19%) in rev-vdW-DF2, 0.49 eV (21%) in RPBE. Of 8 differences over 0.3 eV between those cases, r²SCAN+rVV10 had the right sign in 8, and was off by 0.63 eV (39%) on average. Most of the references rest on desorption peaks with an assumed prefactor, and are uncertain by about 15%. The largest misses, on diamond, are each for one mechanism. RPBE has no dispersion term, so can put a state that dispersion binds, as it does a large adsorbed molecule, far too high. The methods' agreement is therefore also counted without it."], "members": [{"member": "Cl* + H* → HCl(g), at neighbouring atoms of two dimers in one row (Si–Cl and Si–H)", "note": "Its own record lists a doubt.", "r²SCAN+rVV10": 3.19, "HSE06-D3(BJ)": 3.19, "rev-vdW-DF2": 3.09, "RPBE": 2.77}, {"member": "H* + H* → H₂(g), at neighbouring atoms of two dimers in one row (Si–H and Si–H)", "r²SCAN+rVV10": 2.33, "HSE06-D3(BJ)": 2.35, "rev-vdW-DF2": 2.22, "RPBE": 2.09}], "agreement": {"margin": 0.03, "all methods but RPBE": {"on_each_member's_sign": {"agree": 2, "disagree": 0}, "on_each_pair's_order": {"agree": 1, "disagree": 0}}, "all methods": {"on_each_member's_sign": {"agree": 2, "disagree": 0}, "on_each_pair's_order": {"agree": 1, "disagree": 0}}, "HSE06-D3(BJ) against r²SCAN+rVV10": {"on_each_member's_sign": {"agree": 2, "disagree": 0}, "on_each_pair's_order": {"agree": 1, "disagree": 0}, "mean_difference": 0.01, "mean_absolute_difference_as_percent_of_the_mean_size": 0.4, "mean_absolute_difference_in_changes_between_members_as_percent_of_their_mean_size": 2.3}, "rev-vdW-DF2 against r²SCAN+rVV10": {"on_each_member's_sign": {"agree": 2, "disagree": 0}, "on_each_pair's_order": {"agree": 1, "disagree": 0}, "mean_difference": -0.105, "mean_absolute_difference_as_percent_of_the_mean_size": 3.8, "mean_absolute_difference_in_changes_between_members_as_percent_of_their_mean_size": 1.2}, "RPBE against r²SCAN+rVV10": {"on_each_member's_sign": {"agree": 2, "disagree": 0}, "on_each_pair's_order": {"agree": 1, "disagree": 0}, "mean_difference": -0.33, "mean_absolute_difference_as_percent_of_the_mean_size": 12.0, "mean_absolute_difference_in_changes_between_members_as_percent_of_their_mean_size": 20.9}}}]}